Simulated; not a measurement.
{"formula": "K2ZnNp3O12", "space_group": "C2/m", "property": "magnetic ground state among collinear orders", "method": {"name": "r²SCAN", "program": "dft", "known_error": "On compounds of Ce, Yb and the actinides in our tests, it told rightly whether a magnet has a net moment or is an antiferromagnet in 29 of 41, and gave moments to 30 of 43 that have no magnetic order."}, "notes": ["The moments are spins alone, and a site's is that within a sphere whose radius is about 0.4 of its atom's shortest bond.", "A label such as Np1 counts that element's sites, in the structure's order.", "The values with spin–orbit coupling rest on a further run, with no atom moved and the spins started along c. All the others leave it out. A small change in an actinide's spin doesn't show that the coupling matters little.", "A partly filled 5f shell has several states in r²SCAN, and a calculation can end in one that is up to 0.1 eV per atom above the lowest, with another gap and another ranking of the magnetic orders. An order of the 5f electrons can distort a crystal far more here than it really does: in our tests it strained a cubic one by 3.5%.", "The moments on neptunium are the spins alone, without the orbital moment, which opposes the spin and is usually as large or larger. The real moments on neptunium, and their order, may be quite different, or they may vanish.", "r²SCAN puts the filled 5f levels of neptunium too high and the empty ones too low, so the real gap may be much wider than r²SCAN's, as it was by 1.5 to 2 eV in our tests of three dioxides.", "The ground state's two gaps alone don't show whether spin–orbit coupling has inverted the bands.", "With spin–orbit coupling a gap in r²SCAN is usually too narrow, unless the bands are inverted, so it needn't be nearer the real one than the gap without."], "caution": "Some of these results are doubtful; see the notes after them.", "structure": {"cell": {"a": 12.605, "b": 7.921, "c": 7.338, "beta": 120.72}, "sites": [["K", "4i", 0.3192, 0, 0.488], ["Zn", "2a", 0, 0, 0], ["Np", "2c", 0, 0, 0.5], ["Np", "4e", 0.25, 0.25, 0], ["O", "4i", 0.0614, 0, 0.3148], ["O", "4i", 0.316, 0, 0.0743], ["O", "8j", 0.1307, 0.1874, 0.0645], ["O", "8j", 0.1322, 0.1956, 0.6827]], "relaxed_in": "r²SCAN", "starting_structure": "a calculated one from the Alexandria database"}, "values": {"magnetic_order": "ferromagnetic", "kind_of_order_is_decided_in_this_method": false, "net_moment_μB_per_formula_unit": 1.0, "magnetisation_T": 0.037, "site_moments_μB": {"Np1": 0.9, "O1": -0.04}, "with_spin_orbit": {"sizes_of_spin_moments_μB": {"Np": {"from": 0.0, "to": 0.84}}, "net_spin_moment_μB_per_formula_unit": 0.95}, "without_it_on_the_same_k_points": {"sizes_of_spin_moments_μB": {"Np": {"from": 0.01, "to": 0.9}}, "net_spin_moment_μB_per_formula_unit": 1.0}, "list_of_orders": [{"order": "spins opposed in all of the Np1–Np1 pairs at 7.34 Å and all at 7.44 Å", "energy_meV_per_magnetic_atom": 0.0}, {"order": "parallel spins", "energy_meV_per_magnetic_atom": 0}, {"order": "spins opposed in none of the Np1–Np1 pairs at 7.34 Å and half at 7.44 Å", "energy_meV_per_magnetic_atom": 0.1}, {"order": "spins opposed in all of the Np1–Np1 pairs at 7.34 Å and none at 7.44 Å", "energy_meV_per_magnetic_atom": 0.2}]}, "ground_state": {"method": "r²SCAN", "program": "dft", "energy_above_hull_meV_per_atom": 76}, "notes_on_the_results": {"notes": ["By their coarse meshes of k-points, the list's energies can be several meV off.", "The crystal's relaxation began in space group R-3m with 18 atoms in the primitive cell, and didn't keep that symmetry.", "The magnetic order is undecided, since the lowest states are too close to rank with confidence. One of them has opposed spins and no net moment, and the values are for another. The spins lie 7.3 Å or more apart and hardly couple, so they would be paramagnetic at all but the lowest temperatures.", "No state is clearly lower than this one, of those found from 16 collinear starts. The list's distances and energies, per magnetic atom, are from rougher runs with fewer k-points, on one structure close to the final one. With the two compared states relaxed and with the full k-points, the best other state lies 0.1 meV per magnetic atom lower. That is so slight that parallel spins are shown by convention. The list leaves out further states, from +0.3 up. The atoms that count as magnetic here are 1/3 of the Np.", "The states in the list of orders may have different fillings of the f orbitals, and much of their differences in energy may not be a coupling of the spins."]}}